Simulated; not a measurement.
{"formula": "TlNiTcF6", "space_group": "Imma", "property": "refractive index and optical absorption", "method": {"name": "r²SCAN+U by independent particles, moved to HSE06's gap, without excitons, local fields, phonons or spin–orbit coupling", "program": "dft", "known_error": "We have no test on magnets, and in our tests on 54 other crystals with direct gaps over 1.2 eV, it missed the refractive index measured below the gap by 3% on average."}, "notes": ["Spin–orbit coupling, which is left out, may change the gap and this spectrum.", "The onsets share the error of HSE06's gap. In our tests on 44 magnetic insulators of 3d metals, HSE06 missed the measured gap, mostly an edge of absorption, by 0.7 eV on average, and was usually too wide.", "The remaining notes are on the crystal's structure and ground state.", "r²SCAN+U can choose the wrong magnetic order, or give one to a crystal that really has none."], "caution": "Some of these results are doubtful; see the notes after them.", "structure": {"cell": {"a": 7.304, "b": 7.357, "c": 10.362}, "sites": [["Tl", "4e", 0, 0.25, 0.6733], ["Ni", "4a", 0, 0, 0], ["Tc", "4c", 0.25, 0.25, 0.25], ["F", "4e", 0, 0.25, 0.3367], ["F", "4e", 0, 0.25, 0.9339], ["F", "16j", 0.199, 0.0421, 0.1303]], "relaxed_in": "r²SCAN+U (U = 2.4 eV on Ni)", "starting_structure": "a calculated one from the Alexandria database"}, "values": {"refractive_index_at_long_wavelengths": 1.7, "electronic_permittivity": 2.89, "refractive_index_at_589_nm": 1.75, "refractive_index_at_589_nm_by_polarisation": {"along a": 1.83, "along b": 1.71, "along c": 1.7}, "birefringence_at_long_wavelengths": 0.077, "birefringence_at_589_nm": 0.122, "abbe_number": null, "onset_of_direct_absorption_at_1_per_μm_eV": 2.67, "onset_above_band_gap_eV": 0.07, "onset_of_direct_absorption_at_10_per_μm_eV": 3.86, "direct_absorption_at_589_nm_per_μm": 0, "efficiency_of_an_ideal_solar_cell_0.5_μm_thick_by_direct_absorption_percent": 5.1}, "ground_state": {"method": "r²SCAN+U", "program": "dft", "energy_above_hull_meV_per_atom": 110, "magnetic_order": "antiferromagnetic"}, "notes_on_the_results": {"notes": ["Every transition is moved up by 1.63 eV, which makes the least direct gap 2.67 eV, as in HSE06. The band gap in HSE06 is 2.60 eV, and without phonons nothing is absorbed between the two.", "The transition across r²SCAN+U's least direct gap, at Γ, is forbidden or nearly so: its Kane energy 2|p|²/m is under 0.01 eV. No transition at that point up to 3.0 eV higher has a mean Kane energy of 1 eV.", "The polarisations' onsets lie close together: their spread, from where one reaches 1 per μm to where all do, is 0.03 eV.", "Up to 10 eV, the mean ε₂, smoothed by 0.1 eV, has 5 peaks, of which the lowest in energy and the most prominent are 0.82 at 3.9 eV, 0.56 at 5.6 eV, 3.4 at 8.2 eV and 4.1 at 9.4 eV.", "The mean index rises by 0.0785 from 656 to 486 nm, for an Abbe number of 9.5, which doesn't count, since the crystal absorbs at or near those wavelengths.", "Sunlight (AM1.5G) offers 5.1 mA/cm² above the band gap of 2.60 eV, of which a film 500 nm thick on a mirror, with no reflection at its front, absorbs 2.4 by direct transitions. With only the radiative loss of a perfect absorber with that gap, a film's efficiency would be 5.1%. That is as uncertain as the absorption near the edge.", "The shift exceeds the gap that it corrects, so the strength of the absorption near the edge is uncertain. Where that absorption is strong, the index is uncertain too, even at long wavelengths. In a magnet one shift for all transitions is crude, and those within an ion's own shell, which colour many such crystals, are missing. Its magnetic order, with its orbitals, has less symmetry than the given structure, and so adds to any difference between polarisations. Domains, or warmth, would average that part out. With Tl, spin–orbit coupling could lower the edge by anything from almost nothing to about 1.2 eV, and no value from this spectrum is corrected for that. If p, d or f levels of Tl form a band edge, spin–orbit coupling mixes them, which can brighten a weak or forbidden transition, though not one that parity forbids.", "The order of its spins splits polarisations that the given structure makes alike, so the spread of the onsets is unsure, and the birefringence may owe something to that order.", "The remaining notes are on the crystal's structure and ground state.", "In its magnetic order, a distortion shifts atoms by up to 0.02 Å, which is averaged out in the structure that is given.", "The crystal has moments on Tc, which has no U, and in our tests on such compounds the gap in r²SCAN+U was typically a third of HSE06's."]}, "run_times": {"this_property": ["HSE06 single point with band energies (18 atoms, 3×3×3 k-mesh, bands at 5 k-points, spin-polarised): 61 s on 16 vCPUs (AMD EPYC).", "r²SCAN+U single point with independent-particle optics (18 atoms, 5×5×5 k-mesh, 166 bands, k·p interpolation between the k-points, spin-polarised): 2.2 min on 16 vCPUs (Intel Xeon).", "r²SCAN+U single point with independent-particle optics (18 atoms, 5×5×5 k-mesh, 1 k-point for the optics, 44 empty bands, spin-polarised): 2.1 min on 16 vCPUs (Intel Xeon).", "Together these used 85 vCPU-minutes."]}}